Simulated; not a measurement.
{"formula": "Hf2Pd2Zn3", "space_group": "C2/m", "property": "plasma frequency and Fermi velocity", "method": {"name": "r²SCAN", "program": "The DFT code and BoltzTraP2 26.3.1", "known_error": "In our tests on 28 metals, its plasma frequencies missed the measured ones by 13% in the median and were mostly too high, most of all in the magnets Fe and FeSn, at 1.7 and 2.6 times the measured."}, "notes": ["BoltzTraP2 interpolated the bands from 1411 irreducible k-points. The sums over the Fermi surface are at 300 K, without spin–orbit coupling. The plasma frequency is Drude's, unscreened. All electrons are taken to have one mean free path λ, which isn't calculated. Correlations that make electrons heavier are left out."], "structure": {"cell": {"a": 9.127, "b": 4.291, "c": 6.279, "beta": 110.45}, "sites": [["Hf", "4i", 0.3542, 0, 0.2342], ["Pd", "4i", 0.3504, 0, 0.7962], ["Zn", "2a", 0, 0, 0], ["Zn", "4i", 0.1097, 0, 0.4322]], "relaxed_in": "r²SCAN", "starting_structure": "a calculated one from the Alexandria database"}, "values": {"plasma_frequency_eV": 4.01, "rms_fermi_velocity_1e5_m_per_s": 4.99, "resistivity_times_mean_free_path_1e-16_ohm_m2": 16.8, "lowest_plasma_frequency_eV": 3.67, "highest_plasma_frequency_eV": 4.57, "resistivity_times_mean_free_path_along_best_axis_1e-16_ohm_m2": 14.5, "resistivity_times_mean_free_path_along_worst_axis_1e-16_ohm_m2": 20.5}, "ground_state": {"method": "r²SCAN", "program": "dft", "energy_above_hull_meV_per_atom": 22, "magnetic_order": "none"}, "notes_on_the_results": {"notes": ["The plasma frequency is 4.57 eV along b, 3.72 at 3° from [10−1] and 3.67 at 19° from [101], with a root mean square of 4.01. On their own k-mesh, these sums have 0.41 states per eV and atom at the Fermi level.", "The resistivity times λ is 14.5 × 10⁻¹⁶ Ω m² along b, 16.4 at 20° from the normal to the bc plane and 20.5 at 20° from c, with a harmonic mean of 16.8."]}, "run_times": {"this_property": ["r²SCAN single point with band energies, 5 runs (7 atoms, 400 k-points): from 11 s (bands at 199 k-points) to 24 s (bands at 1,411 k-points) on 16 vCPUs, summing to 77 s.", "BoltzTraP2, band interpolation and Boltzmann transport, 3 runs (7 atoms): from 5 s (5 bands, 199 irreducible k-points) to 10 s (4 bands, 1,411 irreducible k-points) on 4 vCPUs (AMD EPYC), summing to 20 s.", "Together these used 22 vCPU-minutes."]}}